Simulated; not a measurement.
{"formula": "W2TeSe3", "space_group": "P3m1", "property": "second-order optical susceptibility", "method": {"name": "r²SCAN perturbation theory to third order, for the electrons at low frequency with the ions held, on the structure from r²SCAN+rVV10", "program": "The DFT code, with our own scripts for the figures over directions", "known_error": "In our tests on CdTe, ZnGeP₂, GaAs and ZnO, whose gaps in r²SCAN are under 1.5 eV, the largest entries were 1.2, 1.2, 1.35 and 3.2 times those measured with infrared light (ZnO's by Zu et al., arXiv:2304.14532), and a smaller entry was far rougher."}, "notes": ["The response has local fields but no excitons, and keeps r²SCAN's own gap, which is about 1.2 eV on its k-mesh, though a mesh can miss the band edges.", "d is half of χ⁽²⁾, in Voigt's notation with x along a and z along c. Symmetry, and Kleinman's at low frequency, gives the entries that aren't listed, and all change sign in the inverted crystal.", "A powder's d is Kurtz and Perry's root mean square over orientations, which ignores phase matching. The largest d is a size, without its sign.", "The values leave out spin–orbit coupling.", "The remaining notes are on the crystal's structure and ground state.", "Without spin–orbit coupling, a narrow gap in r²SCAN+rVV10 of a compound of Sb, Te, Hg or Tl can be too wide as well as too narrow."], "caution": "The crystal's structure or ground state is in some doubt; see the notes after the results.", "values": {"powder_d_pm_per_V": 16.2, "largest_d_with_pump_and_harmonic_polarised_alike_pm_per_V": 25.2, "light_polarised_for_that_d": "along c", "d_pm_per_V": {"d33": 25.2, "d22": -13.9, "d31": 4.99}, "refractive_indices_for_light_polarised": {"across c": 3.937, "along c": 2.606}, "miller_ratio_pm_per_V": 0.01}, "structure": {"cell": {"a": 3.356, "c": 13.418}, "sites": [["W", "1a", 0, 0, 0], ["W", "1b", "1/3", "2/3", 0.4844], ["Te", "1a", 0, 0, 0.6248], ["Se", "1a", 0, 0, 0.3627], ["Se", "1b", "1/3", "2/3", 0.1227], ["Se", "1b", "1/3", "2/3", 0.8774]], "relaxed_in": "r²SCAN+rVV10", "starting_structure": "a calculated one from the Alexandria database"}, "ground_state": {"method": "r²SCAN+rVV10", "program": "dft", "energy_above_hull_meV_per_atom": 32, "magnetic_order": "none"}, "notes_on_the_results": {"notes": ["Miller's ratio is the powder's d over the cube of the mean linear susceptibility. The run bounds its own numerical error at 0.02 pm/V in an entry of d.", "The remaining notes are on the crystal's structure and ground state.", "Learned potentials relaxed some other structures of this formula and put them higher, and DFT didn't calculate them, so one may still be lower."]}, "run_times": {"this_property": ["r²SCAN DFPT Raman tensors and χ⁽²⁾ with their ground state (6 atoms, 98 k-points, 432-point k-mesh for the density and further k-points of its own for the field's response): 2.5 min on 16 vCPUs (Intel Xeon)."]}}